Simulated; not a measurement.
{"formula": "Cu3Ni4NbO12", "space_group": "Im-3", "property": "optical response and colour of a metal", "method": {"name": "r²SCAN+U (U = 3 eV on Cu and 2.4 eV on Ni)", "program": "dft", "known_error": "In our tests on 21 metals, its reflectance near 633 nm missed the measured one by 4 percentage points in the median, but by 19 to 28 in copper, TiN and AuAl₂, and in an earlier test by 38 in VN."}, "notes": ["The spectrum is that of independent particles, without local fields or spin–orbit coupling. The free electrons' damping isn't calculated, but taken as 0.1 eV. The transitions between bands are smeared by 0.1 eV, and their lifetimes, which would smooth peaks and dips, are left out.", "A reflectance is a flat surface's at normal incidence, and the colour is that of its mirror reflection in daylight. They and ε are means over polarisations. The film is free-standing and has that mean ε, and the sunlight is AM1.5G. The sphere is far smaller than the wavelength, and a value for a range is a mean over photon energy. The dip is the lowest clear local minimum from 390 to 750 nm, and its place is only rough.", "These are the figures of the magnetic order that is given, and can change much with that order. The plasma energy and colour can be far off if the moments are false.", "The lowest plasmon is taken as the first energy at which ε₁ rises through zero with an ε₂ under 2, or under 5 if that zero is sharp.", "The remaining notes are on the crystal's structure and ground state.", "r²SCAN+U can choose the wrong magnetic order, or give one to a crystal that really has none."], "caution": "The crystal's structure or ground state is in some doubt; see the notes after the results.", "values": {"unscreened_plasma_energy_of_free_electrons_eV": 2.38, "lowest_plasmon_eV": null, "interband_onset_eV": null, "reflectance_percent": {"450 nm": 27, "550 nm": 18, "633 nm": 20, "650 nm": 22}, "permittivity_at_633_nm": {"ε1": 2.4, "ε2": 4.0}, "dip_in_reflectance": {"wavelength_nm": 580, "reflectance_percent": 18}, "interband_ε2": {"0.5 eV": 25, "0.75 eV": 22, "1 eV": 15, "1.25 eV": 8.3, "1.5 eV": 5.9, "2 eV": 3.6, "3 eV": 7.9, "5 eV": 7.7}, "colour_CIELAB": {"L*": 51, "a*": 6, "b*": -14, "C*": 15}, "sunlight_absorbed_by_an_opaque_piece_percent": 64, "daylight_through_a_10_nm_film_percent": 69, "absorption_of_a_small_sphere_in_water_um2_per_um3": {"400 to 700 nm": 12, "700 to 1350 nm": 15}, "mean_interband_ε2_from_800_to_2500_nm": 15}, "structure": {"cell": {"a": 7.14}, "sites": [["Cu", "6b", 0, 0.5, 0.5], ["Ni", "8c", 0.25, 0.25, 0.25], ["Nb", "2a", 0, 0, 0], ["O", "24g", 0, 0.1667, 0.287]], "relaxed_in": "r²SCAN+U (U = 3 eV on Cu and 2.4 eV on Ni)", "starting_structure": "a calculated one from the Open Quantum Materials Database"}, "ground_state": {"method": "r²SCAN+U", "program": "dft", "energy_above_hull_meV_per_atom": 180, "magnetic_order": "ferromagnetic"}, "notes_on_the_results": {"notes": ["The mean ε₁ first rises through zero at 1.51 eV, but with an ε₂ of 6.0 that is too damped to count as a plasmon. The mean ε has no plasmon up to 24 eV.", "Up to 8 eV, the mean ε₂ of the transitions between bands has local peaks of 11 at 4.2 eV and 3.0 at 7.3 eV. It is already over 1 at 0.3 eV, the lowest energy that is looked at, so no onset is given.", "Between 0.5 and 5 eV, a small sphere of it in water absorbs with its most prominent peak at 1.46 eV, where its cross-section for each volume is 21 μm² per μm³ and ε is −0.68 + 6.3i. By 5 eV that cross-section has risen further, to 68. The sphere's plasmon needs ε₁ near −3.5 and a small ε₂.", "The remaining notes are on the crystal's structure and ground state.", "The Ni ions lie on a symmetry axis and, by a rough count from the net moment, may have their d level partly filled, and no run started from a Jahn–Teller distortion that alternates from ion to ion. So r²SCAN+U could have missed a gap that needs such a distortion, or an order of the orbitals or charges.", "The crystal comes out as a metal with its U, which suits insulators: a U favours moments, and an order of charges or orbitals that would open a gap can be missed."]}, "run_times": {"this_property": ["r²SCAN+U single point with independent-particle optics (20 atoms, 8×8×8 k-mesh, 200 bands, k·p interpolation between the k-points, spin-polarised): 69 s on 16 vCPUs (AMD EPYC)."]}}